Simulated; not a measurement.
{"formula": "Hf2Ni9Al", "space_group": "P4/mmm", "property": "electric field gradients and quadrupole couplings", "method": {"name": "r²SCAN", "program": "our DFT code", "known_error": "In our tests on 74 crystals, none a known magnet or with a U, 83 quadrupole couplings lay typically 10% from the measured ones, but small ones can be far off, and in four salts with nearly degenerate d orbitals Fe's Mössbauer splittings were mostly 1.6 to 3 times too large."}, "notes": ["The gradients are for atoms at rest. Vzz is the tensor's principal value of largest size. A coupling is the size of eQVzz/h, for the isotope's tabulated quadrupole moment Q (Stone, IAEA, INDC(NDS)-0833, 2021). A site's number counts its element's sites in the structure's order.", "Spin–orbit coupling is left out, which can move the gradients at and beside Hf. In our tests it moved some heavy elements' by next to nothing, and Bi's in Bi₂Se₃ by over half.", "The gradient at Ni1, Ni2, Ni3 and Ni4 is less sure than the known error says. In our repeats of gradients over 0.3 × 10²¹ V/m² that passed our other checks, our DFT code's and VASP's sizes differed by over a quarter at 17 of 48 sites of Ni and 12 of 44 of Ir, against 4% of all others.", "The gradients are those of the magnetic state, whose order, uneven filling of the orbitals or slight distortion can give a site a gradient or an asymmetry that the structure's symmetry forbids. Where it makes a site's atoms differ, the largest is given. An NQR line leaves out the hyperfine field of that order, which would split it."], "caution": "Some of these results are doubtful; see the notes after them.", "values": {"sites": {"Hf": {"Vzz_1e21_V_per_m2": 1.1, "asymmetry": 0.0, "isotope": "177Hf", "quadrupole_coupling_size_MHz": 90.0, "highest_NQR_line_MHz": 19.3}, "Ni1": {"Vzz_1e21_V_per_m2": -1.09, "asymmetry": 0.0, "isotope": "61Ni", "quadrupole_coupling_size_MHz": 4.27, "highest_NQR_line_MHz": 2.13}, "Ni2": {"Vzz_1e21_V_per_m2": -3.18, "asymmetry": 0.17, "isotope": "61Ni", "quadrupole_coupling_size_MHz": 12.5, "highest_NQR_line_MHz": 6.26}, "Ni3": {"Vzz_1e21_V_per_m2": -4.06, "asymmetry": 0.0, "isotope": "61Ni", "quadrupole_coupling_size_MHz": 15.9, "highest_NQR_line_MHz": 7.96}, "Ni4": {"Vzz_1e21_V_per_m2": -2.73, "asymmetry": 0.06, "isotope": "61Ni", "quadrupole_coupling_size_MHz": 10.7, "highest_NQR_line_MHz": 5.34}, "Al": {"Vzz_1e21_V_per_m2": -0.17, "asymmetry": 0.0, "Vzz_axis": "along c", "isotope": "27Al", "quadrupole_coupling_size_MHz": 0.619, "highest_NQR_line_MHz": 0.186}}}, "structure": {"cell": {"a": 3.657, "c": 10.796}, "sites": [["Hf", "2g", 0, 0, 0.326], ["Ni", "1c", 0.5, 0.5, 0], ["Ni", "2e", 0, 0.5, 0.5], ["Ni", "2h", 0.5, 0.5, 0.3278], ["Ni", "4i", 0, 0.5, 0.1547], ["Al", "1a", 0, 0, 0]], "relaxed_in": "r²SCAN", "starting_structure": "a calculated one from the Alexandria database"}, "ground_state": {"method": "r²SCAN", "program": "our DFT code", "energy_above_hull_meV_per_atom": 11, "magnetic_order": "ferromagnetic", "kind_of_order_is_decided_in_this_method": false}, "notes_on_the_results": {"notes": ["By Löwdin's projections, Al's p orbital along the axis of Vzz holds 0.87 electrons, and the two across it 0.85 each on average. These counts move charge from anions to cations, so they compare only between sites with like neighbours, and to about 0.03 electron. In our tests an imbalance of under 0.2 electron followed the gradient poorly.", "At Hf, Ni1, Ni2, Ni3 and Ni4, a coarser mesh of k-points may change the gradient by up to a quarter, or by 0.04 × 10²¹ V/m² where it is small.", "The remaining notes are on the crystal's structure and ground state.", "The magnetic order is undecided, since the lowest states are too close to rank with confidence. DFT often gives a metal weak moments that the real one lacks, so this one's may not be real."]}, "run_times": {"this_property": ["Our DFT code, r²SCAN single point with electric field gradients, 2 runs (12 atoms, spin-polarised): 44 s (588 k-points) and 74 s (1,296 k-points) on 16 vCPUs (AMD EPYC).", "Our DFT code, r²SCAN single point (12 atoms, 784 k-points, spin-polarised): 65 s on 16 vCPUs (AMD EPYC).", "Together these used 49 vCPU-minutes."]}}